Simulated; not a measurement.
{"formula": "LaRh4B", "space_group": "P6/mmm", "property": "orbital make-up of the electronic states", "method": {"name": "r²SCAN, with Löwdin's projections of the states", "program": "our DFT code", "known_error": "In our tests on 61 crystals, our DFT code and VASP agreed within 0.05 eV on a centre and 1 point on a share nine times in ten, but another choice of orbitals often changes a share by 10 to 60% of itself, and typically moves a centre by 0.1 eV, or by 0.3 for an early metal's d and 0.7 for a metal's p."}, "notes": ["Our DFT code projects the states on free atoms' orbitals, made orthogonal by Löwdin's method, and our own script averages over energy, so counts and shares are approximate.", "A shell's centre is the mean energy of the middle 80% of its filled states, over all its element's atoms, and its marks are the means around their 10% and 90% points. Its count includes its share of the bonds, so a formally empty shell has one too.", "Energies are from the Fermi level, and states are counted down to −12 eV, or −17 for La 5d and B 2p. A shell may have gaps between its marks, so its centre is a mean and needn't be a level. Weight in a distant band can pull a mark far out, and the centre too.", "Densities of states are of both spins, and are converged to about 5%, except beside narrow peaks and in dips. Those at the Fermi level are averaged over about 0.1 eV, so beside a steep edge they take in its tail.", "The rest of the states lies in shells that aren't named, such as most elements' outer s, or in no orbital, as between the atoms. Most metals' empty p shells aren't projected on, so their neighbours' counts and shares take in part of that weight.", "The d shell of La is wide enough to take in part of the neighbours' states, so its weight in the filled states and at the Fermi level can be too high.", "The f shell of La is empty in the free atom, so its count is mixed in from other states, and its weight in the filled states and at the Fermi level depends much on the projection."], "values": {"filled_shells": {"La 5d": {"electrons_per_atom": 2.0, "centre_eV": -2.75, "lower_mark_eV": -5.8, "upper_mark_eV": -0.7}, "La 4f": {"electrons_per_atom": 0.2, "centre_eV": -1.8, "lower_mark_eV": -4.2, "upper_mark_eV": -0.4}, "Rh 4d": {"electrons_per_atom": 8.2, "centre_eV": -2.57, "lower_mark_eV": -4.9, "upper_mark_eV": -0.6}, "B 2p": {"electrons_per_atom": 2.3, "centre_eV": -4.36, "lower_mark_eV": -6.1, "upper_mark_eV": -1.4}}, "states_at_the_fermi_level_per_eV_per_atom": 0.99, "mean_states_per_eV_per_atom_in_ranges_from_the_fermi_level": {"−1.5 to 0 eV": 1.23, "−0.3 to 0 eV": 1.01, "0 to 0.3 eV": 0.85, "0 to 1.5 eV": 0.5}, "shares_at_the_fermi_level_percent": {"Rh 4d": 75, "La 5d": 8, "B 2p": 6, "La 4f": 1, "the rest": 10}, "states_at_the_fermi_level_per_eV_per_atom_of_its_element": {"La 5d": 0.48, "La 4f": 0.076, "Rh 4d": 1.11, "B 2p": 0.33}}, "structure": {"cell": {"a": 5.409, "c": 7.398}, "sites": [["La", "1a", 0, 0, 0], ["La", "1b", 0, 0, 0.5], ["Rh", "2c", "1/3", "2/3", 0], ["Rh", "6i", 0.5, 0, 0.2971], ["B", "2d", "1/3", "2/3", 0.5]], "relaxed_in": "r²SCAN", "starting_structure": "a calculated one from the Alexandria database"}, "ground_state": {"method": "r²SCAN", "program": "our DFT code", "energy_above_hull_meV_per_atom": 45, "magnetic_order": "none"}, "notes_on_the_results": {"notes": ["Within 1.5 eV of the Fermi level the density of states, per eV and atom and averaged over about 0.1 eV, is highest (1.78) at −1.20 eV. Within 1.5 eV of the Fermi level it is lowest (0.28) at +1.40 eV."]}, "run_times": {"this_property": ["Our DFT code, r²SCAN single point with density of states (12 atoms, 320 k-points, 1,764-point k-mesh for the density of states): 17 s on 16 vCPUs (AMD EPYC)."]}}